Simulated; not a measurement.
{"formula": "Sr3Co2O6", "space_group": "C2/c", "property": "orbital make-up of the electronic states", "method": {"name": "r²SCAN+U (U = 2.3 eV on Co), with Löwdin's projections of the states", "program": "our DFT code", "known_error": "In our tests on eleven compounds of Cr to Ni, VASP's U, which acts on other orbitals than our DFT code's, gave the d states 1 to 9 points more of the valence edge, in one made the lowest empty state another band's, and moved the d states' centre up by up to 0.4 eV and the anion's p down by up to 0.6 in the five where those were compared, while another choice of orbitals often changes a share by 10 to 60% of itself."}, "notes": ["Our DFT code projects the states on free atoms' orbitals, made orthogonal by Löwdin's method, and our own script averages over energy, so counts and shares are approximate.", "A shell's centre is the mean energy of the middle 80% of its filled states, over all its element's atoms, and its marks are the means around their 10% and 90% points. Its count includes its share of the bonds, so a formally empty shell has one too.", "What a shell has below the lowest energy that is counted, as in the 2s bands of N, O and F, is left out, so its count can be short.", "Energies are from the valence-band top, and states are counted down to −12 eV. A shell may have gaps between its marks, so its centre is a mean and needn't be a level. Weight in a distant band can pull a mark far out, and the centre too.", "The U lowers the filled states of the shell that it acts on and raises the empty ones, so these figures depend on its size.", "The shares of the highest filled and the lowest empty state are means over any states that are degenerate with them. Those within 0.3 eV can differ, since a flatter band nearby can outweigh that state.", "The rest of the states lies in shells that aren't named, such as most elements' outer s, or in no orbital, as between the atoms. Most metals' empty p shells aren't projected on, so their neighbours' counts and shares take in part of that weight.", "The empty d shell of Sr is projected on for the shares, and not for the counts.", "The d shell of Sr is wide enough to take in part of the neighbours' states, so its weight in the filled states can be too high.", "The remaining notes are on the crystal's structure and ground state.", "In our tests on oxides, the gap in r²SCAN with a U missed measured ones by 0.5 eV on average, and was about as often too wide as too narrow.", "r²SCAN+U can choose the wrong magnetic order, or give one to a crystal that really has none.", "With a U, an order of the d orbitals can distort a crystal far more than it really does."], "caution": "The crystal's structure or ground state is in some doubt; see the notes after the results.", "structure": {"cell": {"a": 9.001, "b": 9.531, "c": 6.512, "beta": 95.2}, "sites": [["Sr", "4e", 0, 0.1171, 0.25], ["Sr", "8f", 0.1872, 0.4331, 0.3802], ["Co", "4c", 0.25, 0.25, 0], ["Co", "4e", 0, 0.7448, 0.25], ["O", "8f", 0.0609, 0.3431, 0.0254], ["O", "8f", 0.1255, 0.0937, 0.9061], ["O", "8f", 0.2225, 0.3124, 0.7173]], "relaxed_in": "r²SCAN+U (U = 2.3 eV on Co)", "starting_structure": "a calculated one from the Materials Project"}, "values": {"filled_shells": {"Co 3d": {"electrons_per_atom": 7.0, "centre_eV": -3.24, "lower_mark_eV": -6.3, "upper_mark_eV": -0.4}, "O 2p": {"electrons_per_atom": 5.2, "centre_eV": -2.28, "lower_mark_eV": -4.4, "upper_mark_eV": -0.6}}, "shares_within_0.3_eV_of_the_valence_band_top_percent": {"O 2p": 52, "Co 3d": 43, "Sr 4d": 3, "the rest": 2}, "shares_within_0.3_eV_of_the_conduction_band_bottom_percent": {"Co 3d": 84, "O 2p": 13, "Sr 4d": 2, "the rest": 2}, "shares_of_the_highest_filled_state_percent": {"O 2p": 56, "Co 3d": 41, "Sr 4d": 2, "the rest": 2}, "shares_of_the_lowest_empty_state_percent": {"Co 3d": 87, "O 2p": 9, "Sr 4d": 1, "the rest": 2}}, "ground_state": {"method": "r²SCAN+U", "program": "our DFT code", "energy_above_hull_meV_per_atom": 0, "magnetic_order": "antiferromagnetic", "kind_of_order_is_decided_in_this_method": false}, "notes_on_the_results": {"notes": ["The remaining notes are on the crystal's structure and ground state.", "The crystal's relaxation began in space group R-3c with 22 atoms in the primitive cell, and didn't keep that symmetry.", "The electrons with a U may settle in several states, and this is the lowest that a search found in this cell."]}, "run_times": {"this_property": ["Our DFT code, r²SCAN+U single point with density of states, 2 runs (44 atoms, 36 k-points, 378-point k-mesh for the density of states, spin-polarised): 6.0 to 8.7 min each on 16 vCPUs.", "Of these, the runs added for the analysis of the shells (methods run: r²SCAN+U) used 2.3 vCPU-hours.", "Of these, the runs added for the analysis of the band edges (methods run: r²SCAN+U) used 97 vCPU-minutes.", "A calculation may also rest on runs that weren't added for it."]}}